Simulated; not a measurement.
{"formula": "In5Ga4Sn", "space_group": "Cm", "property": "electric field gradients and quadrupole couplings", "method": {"name": "r²SCAN", "program": "dft", "known_error": "In our tests on 74 crystals, 83 quadrupole couplings of various elements lay typically 10% from the measured ones, and within 25% four times in five, though small ones can be far off."}, "notes": ["The gradients are for atoms at rest. Vzz is the tensor's principal value of largest size. A coupling is the size of eQVzz/h, for the isotope's tabulated quadrupole moment Q (Stone, IAEA, INDC(NDS)-0833, 2021). A site's number counts its element's sites in the structure's order.", "Spin–orbit coupling is left out, which can move the gradients at and beside In and Sn. In our tests it moved some heavy elements' by next to nothing, and Bi's in Bi₂Se₃ by over half.", "The remaining notes are on the crystal's structure and ground state.", "r²SCAN puts grey tin, the reference for Sn, about 0.1 eV per atom too far below white tin, the metal (against the real difference in Mehl et al., arXiv:2010.07168). So a metal's formation energy can be about 0.1 eV too high for each Sn atom, as our fit to measured intermetallics also finds, with a wide scatter. That changes its energy above the hull only where elemental Sn is a competing phase."], "caution": "Some of these results are doubtful; see the notes after them.", "structure": {"cell": {"a": 13.861, "b": 3.601, "c": 11.57, "beta": 55.84}, "sites": [["In", "2a", 0, 0, 0], ["In", "2a", 0.1145, 0, 0.6822], ["In", "2a", 0.186, 0, 0.3823], ["In", "2a", 0.3986, 0, 0.7628], ["In", "2a", 0.5801, 0, 0.1744], ["Ga", "2a", 0.4898, 0, 0.4685], ["Ga", "2a", 0.6995, 0, 0.8546], ["Ga", "2a", 0.8164, 0, 0.5747], ["Ga", "2a", 0.8784, 0, 0.3095], ["Sn", "2a", 0.2931, 0, 0.0725]], "relaxed_in": "r²SCAN", "starting_structure": "a calculated one from the Alexandria database"}, "values": {"sites": {"In1": {"Vzz_1e21_V_per_m2": -8.87, "asymmetry": 0.26, "isotope": "115In", "quadrupole_coupling_size_MHz": 166, "highest_NQR_line_MHz": 27.4}, "In2": {"Vzz_1e21_V_per_m2": -7.43, "asymmetry": 0.79, "isotope": "115In", "quadrupole_coupling_size_MHz": 139, "highest_NQR_line_MHz": 21.9}, "In3": {"Vzz_1e21_V_per_m2": -7.97, "asymmetry": 0.66, "isotope": "115In", "quadrupole_coupling_size_MHz": 149, "highest_NQR_line_MHz": 23.9}, "In4": {"Vzz_1e21_V_per_m2": -8.96, "asymmetry": 0.63, "isotope": "115In", "quadrupole_coupling_size_MHz": 167, "highest_NQR_line_MHz": 27.0}, "In5": {"Vzz_1e21_V_per_m2": -9.09, "asymmetry": 0.2, "isotope": "115In", "quadrupole_coupling_size_MHz": 170, "highest_NQR_line_MHz": 28.2}, "Ga1": {"Vzz_1e21_V_per_m2": -6.01, "asymmetry": 0.03, "Vzz_axis": "at 47° to its shortest bond (to Ga)", "isotope": "69Ga", "quadrupole_coupling_size_MHz": 24.8, "highest_NQR_line_MHz": 12.4}, "Ga2": {"Vzz_1e21_V_per_m2": -6.38, "asymmetry": 0.04, "Vzz_axis": "at 38° to its shortest bond (to Ga)", "isotope": "69Ga", "quadrupole_coupling_size_MHz": 26.4, "highest_NQR_line_MHz": 13.2}, "Ga3": {"Vzz_1e21_V_per_m2": -6.36, "asymmetry": 0.04, "Vzz_axis": "at 34° to its shortest bond (to Ga)", "isotope": "69Ga", "quadrupole_coupling_size_MHz": 26.3, "highest_NQR_line_MHz": 13.1}, "Ga4": {"Vzz_1e21_V_per_m2": -4.94, "asymmetry": 0.35, "Vzz_axis": "at 51° to its shortest bond (to Ga)", "isotope": "69Ga", "quadrupole_coupling_size_MHz": 20.4, "highest_NQR_line_MHz": 10.4}, "Sn": {"Vzz_1e21_V_per_m2": -11.6, "asymmetry": 0.88}}}, "ground_state": {"method": "r²SCAN", "program": "dft", "energy_above_hull_meV_per_atom": 82, "magnetic_order": "none"}, "notes_on_the_results": {"notes": ["By Löwdin's projections, Ga1's p orbital along the axis of Vzz holds 0.73 electrons, and the two across it 0.59 each on average; Ga2's p orbital along the axis of Vzz holds 0.72 electrons, and the two across it 0.57 each on average; Ga3's p orbital along the axis of Vzz holds 0.73 electrons, and the two across it 0.59 each on average. These counts move charge from anions to cations, so they compare only between sites with like neighbours, and to about 0.03 electron. In our tests an imbalance of under 0.2 electron followed the gradient poorly.", "At In1, In2, In3, In4, In5 and Sn, a coarser mesh of k-points may change the gradient by up to a quarter, or by 0.04 × 10²¹ V/m² where it is small.", "Where the asymmetry is near 1, Vzz's sign and axis say little.", "The remaining notes are on the crystal's structure and ground state.", "The crystal's relaxation moved far from the starting structure."]}, "run_times": {"this_property": ["r²SCAN single point with electric field gradients, 2 runs (10 atoms): 44 s (864 k-points) and 67 s (1,728 k-points) on 16 vCPUs (AMD EPYC).", "r²SCAN single point (10 atoms, 384 k-points): 28 s on 16 vCPUs (AMD EPYC).", "Together these used 37 vCPU-minutes."]}}